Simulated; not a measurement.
{"formula": "CaSbS2I", "space_group": "C2/m", "property": "Bader charges", "method": {"name": "r²SCAN+rVV10, with Bader's analysis of the density", "program": "our DFT code", "known_error": "In our tests on over 100 crystals, our DFT code's and VASP's mean charges of an element differed by 0.01 e in the median, and by about 0.3 e at most, in perchlorates, where our DFT code's match a calculation with all the electrons."}, "notes": ["A Bader charge is not an oxidation state: in a salt it's usually smaller, and in an alloy it also counts how the atoms share the space.", "Our own script averages the atoms' charges, and gives any maximum of the density on a bond between two like atoms of a non-metal or metalloid to those atoms.", "The values leave out spin–orbit coupling.", "The remaining notes are on the crystal's structure and ground state.", "The gap in r²SCAN+rVV10 is typically 20 to 30% too narrow, by our tests.", "With spin–orbit coupling a gap in r²SCAN+rVV10 is usually too narrow, so it needn't be nearer the real one than the gap without."], "structure": {"cell": {"a": 13.618, "b": 4.057, "c": 10.27, "beta": 94.11}, "sites": [["Ca", "2a", 0, 0, 0], ["Ca", "2c", 0, 0, 0.5], ["Sb", "4i", 0.293, 0, 0.1758], ["S", "4i", 0.0901, 0, 0.7614], ["S", "4i", 0.3526, 0, 0.9546], ["I", "4i", 0.359, 0, 0.5991]], "relaxed_in": "r²SCAN+rVV10", "starting_structure": "a calculated one, made by putting other elements into a structure from the Materials Project or the Crystallography Open Database and relaxing it with the learned potential PET-OMat"}, "values": {"mean_charges_e": {"Ca": 1.52, "Sb": 1.28, "S": -1.05, "I": -0.7}, "mean_basin_volumes_Å3": {"Ca": 13.8, "Sb": 23.0, "S": 29.7, "I": 45.4}}, "ground_state": {"method": "r²SCAN+rVV10", "program": "our DFT code", "energy_above_hull_meV_per_atom": 25, "magnetic_order": "none"}, "run_times": {"this_property": ["Our DFT code, r²SCAN+rVV10 single point with Bader charges (10 atoms, 144 k-points): 14 s on 16 vCPUs (Intel Xeon)."]}}